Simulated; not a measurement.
{"formula": "NiPd6In", "space_group": "P4/mmm", "property": "magnetic ground state among collinear orders", "method": {"name": "r²SCAN", "program": "dft", "known_error": "On metals of V to Ni other than oxides and halides in our tests, it told rightly whether a magnet has a net moment or is an antiferromagnet in 82 of 96, made strong magnets' net moments 14% too large on average, and gave moments to 13 of 22 that have no magnetic order. Its competing phases and elements may have used any of our builds. Put on one zero, their energies agreed within 0.13 meV per atom in nine of ten, but about one magnetic run in fifty ended in another state."}, "notes": ["The moments are spins alone, and a site's is that within a sphere whose radius is about 0.4 of its atom's shortest bond.", "A label such as Pd1 counts that element's sites, in the structure's order.", "Moments that are too large can reverse the polarisation's sign, as they do in iron.", "In our tests r²SCAN made most magnetic metals' net moments too large, a few by over half. A weak moment can be several times too large, and even a large one may not be real."], "caution": "Some of these results are doubtful; see the notes after them.", "structure": {"cell": {"a": 3.938, "c": 7.756}, "sites": [["Ni", "1a", 0, 0, 0], ["Pd", "1c", 0.5, 0.5, 0], ["Pd", "1d", 0.5, 0.5, 0.5], ["Pd", "4i", 0, 0.5, 0.2381], ["In", "1b", 0, 0, 0.5]], "relaxed_in": "r²SCAN", "starting_structure": "a calculated one from the Alexandria database"}, "values": {"magnetic_order": "ferromagnetic", "kind_of_order_is_decided_in_this_method": false, "net_moment_μB_per_formula_unit": 1.9, "magnetisation_T": 0.18, "site_moments_μB": {"Ni": 1.13, "Pd1": 0.21, "Pd2": 0.07, "Pd3": [0.17, 0.14]}, "spin_polarisation_at_fermi_level_percent": -39, "list_of_orders": [{"order": "spins opposed in all of the Ni–Ni pairs at 3.94 Å and all at 7.75 Å", "energy_meV_per_magnetic_atom": -4.4}, {"order": "parallel spins", "energy_meV_per_magnetic_atom": 0}, {"order": "spins opposed in half of the Ni–Ni pairs at 3.94 Å and none at 7.75 Å", "energy_meV_per_magnetic_atom": 0.1}, {"order": "spins opposed in none of the Ni–Ni pairs at 3.94 Å and all at 7.75 Å", "energy_meV_per_magnetic_atom": 1.8}]}, "ground_state": {"method": "r²SCAN", "program": "dft", "energy_above_hull_meV_per_atom": 57}, "notes_on_the_results": {"notes": ["By their coarse meshes of k-points, the list's energies can be several meV off.", "The polarisation is averaged over about 0.1 eV, and is negative since it favours the minority spin.", "The magnetic order is undecided, since the lowest states are too close to rank with confidence. One of them has opposed spins and no net moment, and the values are for another.", "This is the lowest state found from seven collinear starts. The list's distances and energies, per Ni, are from rougher runs with fewer k-points, on the structure to which parallel spins first relaxed. With the two compared states relaxed and with the full k-points, the best other state (spins opposed in half of the pairs at 3.94 Å and none at 7.75 Å) lies 3.3 meV per Ni higher. The list leaves out further states, from +4.9 up.", "Parallel spins gain 16.4 meV per Ni by a distortion that changes the crystal's symmetry, to which an opposed order led, and the comparison allows for that.", "A distortion to a lower symmetry strains the crystal by up to 0.3% and shifts atoms by up to 0.02 Å, which is averaged out in the structure that is given."]}}